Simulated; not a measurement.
{"formula": "Sr6Sc2Al4O15", "space_group": "C2", "property": "point defect", "of": {"defect": "Sr on Sc's site"}, "method": {"name": "r²SCAN supercell at one k-point, searched from several starting structures in PBEsol, corrected for its size, and set against HSE06's band edges", "program": "VASP 6.6.1, with our DFT code for the band edges and the permittivity, and pydefect 0.10.1 for the correction", "known_error": "This sort of defect wasn't checked systematically, but donors' levels deeper than 0.1 eV were 0.4 eV from measured ones on average, and anion vacancies' 0.6 eV, and localised holes were up to 0.8 eV too deep; formation energies were 0.5 eV off for Schottky and Frenkel pairs, nearly all in halides, and a like calculation of neutral oxygen vacancies was 0.8 eV off."}, "notes": ["Charges from +3 to −1 were calculated, in a supercell of 108 atoms whose images lie 11.7 Å apart. There, at one mean-value k-point, away from Γ, VASP relaxed 15 defect structures with PBEsol, and then, with r²SCAN, the best at each charge that the defect held. A relaxation stops, often at its first step in the second functional, once it is predicted to gain under 4 meV more in the first or 8 meV in the second, and that gain is counted. One that runs out of steps may have up to 50 meV left. The size correction (after Kumagai and Oba) uses a static permittivity of 13.2 to 18.2 by axis.", "This Sr has no valence electron left to give once the defect's charge is −1, so at +1 the further holes are on the host's atoms. Only the nearest neighbours are listed, so longer bonds may be left out. HSE06 often makes so wide a gap too narrow, by a few tenths of an eV or, in the widest, by over 2 eV, so levels may lie further from one edge or both than is given, and one just inside the true gap may be missed. The edges' error also passes into the formation energies of charged states, and of those with a shallow or localised carrier.", "The remaining notes are on the crystal's structure and ground state.", "The gap in r²SCAN is typically 20 to 30% too narrow, by our tests."], "caution": "Some of these results are doubtful; see the notes after them.", "structure": {"cell": {"a": 17.215, "b": 5.626, "c": 7.559, "beta": 91.33}, "sites": [["Sr", "2a", 0, 0, 0], ["Sr", "2b", 0, 0.9401, 0.5], ["Sr", "4c", 0.1621, 0.5464, 0.9722], ["Sr", "4c", 0.1736, 0.5268, 0.4983], ["Sc", "4c", 0.1583, 0.0263, 0.2489], ["Al", "4c", 0.0153, 0.5007, 0.2283], ["Al", "4c", 0.1923, 0.0352, 0.7552], ["O", "2a", 0, 0.4846, 0], ["O", "4c", 0.0549, 0.2225, 0.2779], ["O", "4c", 0.0707, 0.6064, 0.6894], ["O", "4c", 0.0874, 0.7222, 0.2537], ["O", "4c", 0.1401, 0.03, 0.9535], ["O", "4c", 0.1616, 0.0296, 0.5303], ["O", "4c", 0.2383, 0.3012, 0.2278], ["O", "4c", 0.2472, 0.3006, 0.7664]], "relaxed_in": "r²SCAN", "starting_structure": "a guess, made by putting other elements into another crystal's structure, and relaxing or resizing it with learned potentials"}, "values": {"host_band_gap_eV": 5.78, "stable_charges": [1, 0, -1], "transition_levels": [{"charges": "+1/0", "above_valence_band_eV": null, "below_conduction_band_eV": null}, {"charges": "0/-1", "above_valence_band_eV": 1.44, "below_conduction_band_eV": 4.34, "kind": "hole localised at the defect"}], "formation_energy_with_fermi_level_at_valence_band_top_eV": {"+1": 1.42, "0": 1.8, "-1": 3.24}, "formation_energy_with_fermi_level_in_mid_gap_eV": 0.35, "growth_for_these_energies": {"favours_the_defect": "most", "chemical_potentials_from_elements_at_0_K_eV": {"Sr": -4.85, "Sc": -8.38}, "in_equilibrium_with": ["O₂ gas at 1000 K and 1 bar", "solid Sr₁₀Al₆O₁₉ from the Materials Project", "solid SrO from the Materials Project"]}, "opposite_growth": {"chemical_potentials_from_elements_at_0_K_eV": {"Sr": -0.67, "Sc": -1.45}, "in_equilibrium_with": ["solid Sr₃Al₄O₉ (structure by analogy)", "solid Sr₂ScAlO₅ (structure by analogy)", "solid Sr₆Al₇O₁₆ (structure by analogy)"], "adds_to_formation_energy_eV": 2.74}, "unpaired_electrons": {"+1": 0, "0": 1, "-1": 0}, "capture_of_a_carrier": {"charge_before": 0, "captures": "electron", "zero_phonon_line_eV": 4.34, "relaxation_energy_eV": 1.53, "mean_phonon_energy_meV": 58, "huang_rhys_factor": 26.4, "classical_barrier_to_nonradiative_capture_eV": 1.28, "emission_peak_if_radiative_eV": 2.8, "emission_width_at_300_K_eV": 0.78}}, "ground_state": {"method": "r²SCAN", "program": "our DFT code", "energy_above_hull_meV_per_atom": 0, "magnetic_order": "none"}, "notes_on_the_results": {"notes": ["Aligned by the mean electrostatic potential, HSE06's valence-band top lies 0.77 eV below r²SCAN's, and its conduction-band bottom 0.20 eV above r²SCAN's, whose gap is 4.81 eV with the supercell's settings. Unless it is said below, a deep level stays put while those edges move, so its depth changes by that edge's shift.", "The level (+1/0) isn't settled, since if the localised hole comes out too deep, it comes out too near the valence band. The crossing (+1/−1) doesn't depend on that, and lies 0.91 eV above the valence-band top. At the level (0/−1) the hole is localised on a pair of O that were 2.70 Å apart. Its energy is taken from the orbital that it empties, in the distorted cell with that orbital filled, since r²SCAN would spread it out, and moves with the valence-band top from r²SCAN to HSE06.", "At a charge of −1, it has 6 O at 2.31 to 2.46 Å, where Sc had 6 O at 2.07 to 2.25 Å. At a charge of +1, it has 6 O at 2.29 to 2.50 Å, where Sc had 6 O at 2.07 to 2.25 Å, and lies 0.6 Å off the site, and one O atom has moved 1.7 Å off its site, and two O have formed a bond of 1.50 Å. At a charge of 0 the defect has the localised hole. It is shared by two O, which close from 2.70 to 2.35 Å and hold 48% and 40% of its orbital.", "At a charge of 0 the defect can capture an electron from the conduction-band bottom, which frees 4.34 eV. The atoms then move, by 3.4 amu^½ Å in mass-weighted distance, and give 1.53 eV to phonons, so the emission peaks at 2.80 eV. Of that relaxation, 0.39 eV is the correction for the cell's size, mostly for the ions' polarisation beyond it. The motion and its forces are only those within the cell. By the forces that set off that motion, the phonons' mean energy is 58 meV, and so the Huang–Rhys factor is 26. That makes the band 0.70 eV wide at half its height in the cold, and 0.78 eV at 300 K. The two states' parabolas cross 1.3 eV up, which is the classical barrier to capture without light. Any error in HSE06's gap passes into these energies. Stiff modes rule the phonons' mean energy, so the Huang–Rhys factor is a lower bound. The electron is taken from its band's edge, though by this method it first traps itself in this crystal, by perhaps 0.50 eV, which would lower the zero-phonon line by as much. In our tests in GaN, this method's emission peaks were 0.15 to 0.9 eV too low.", "By this method a hole also traps itself in the perfect crystal, by 0.85 eV, so no more than the rest of its depth binds it to the defect.", "These numbers aren't settled, and are only for information. Counted from the valence-band top, the runs put the level (+1/0) at 0.39 eV.", "O₂ is taken as no richer than at 1000 K and 1 bar, and all else is at 0 K. With the Fermi level less than 2.53 eV below the conduction-band bottom its energy is below zero, so it would form until it had pushed the Fermi level back."]}, "run_times": {"this_property": ["Our DFT code, r²SCAN single point (27 atoms, 24 k-points): 25 s on 4 vCPUs (Intel Xeon).", "Our DFT code, HSE06 single point with band energies (27 atoms, 15 k-points, bands at 2 k-points): 97 s on 16 vCPUs (Intel Xeon).", "Our DFT code, r²SCAN single point with band energies (27 atoms, 50 k-points, bands at 4 k-points): 13 s on 16 vCPUs (Intel Xeon).", "Our DFT code, r²SCAN DFPT Γ-point phonons, permittivity and Born charges with their ground state (27 atoms, 24 k-points, further k-points of its own for the field's response): 82 s on 16 vCPUs (Intel Xeon).", "pydefect, finite-size charge corrections, 24 runs: 2 to 4 s each on 4 vCPUs (Intel Xeon), summing to 63 s.", "Its runs, timed or not, include those on the perfect crystal, and any on an element, but not those behind its hull of competing phases."]}}